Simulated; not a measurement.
{"formula": "Mg4Rh2GaAl", "space_group": "P-6m2", "property": "plasma frequency and Fermi velocity", "method": {"name": "r²SCAN", "program": "The DFT code and BoltzTraP2 26.3.1", "known_error": "In our tests on 28 metals, its plasma frequencies missed the measured ones by 13% in the median and were mostly too high, most of all in the magnets Fe and FeSn, at 1.7 and 2.6 times the measured."}, "notes": ["BoltzTraP2 interpolated the bands from 728 irreducible k-points. The sums over the Fermi surface are at 300 K, without spin–orbit coupling. The plasma frequency is Drude's, unscreened. All electrons are taken to have one mean free path λ, which isn't calculated. Correlations that make electrons heavier are left out."], "values": {"plasma_frequency_eV": 5.56, "rms_fermi_velocity_1e5_m_per_s": 5.88, "resistivity_times_mean_free_path_1e-16_ohm_m2": 10.7, "lowest_plasma_frequency_eV": 4.12, "highest_plasma_frequency_eV": 6.16, "resistivity_times_mean_free_path_along_best_axis_1e-16_ohm_m2": 9.25, "resistivity_times_mean_free_path_along_worst_axis_1e-16_ohm_m2": 15.5}, "structure": {"cell": {"a": 4.323, "c": 8.643}, "sites": [["Mg", "2g", 0, 0, 0.3318], ["Mg", "2h", "1/3", "2/3", 0.1676], ["Rh", "1a", 0, 0, 0], ["Rh", "1d", "1/3", "2/3", 0.5], ["Ga", "1e", "2/3", "1/3", 0], ["Al", "1f", "2/3", "1/3", 0.5]], "relaxed_in": "r²SCAN", "starting_structure": "a calculated one from the Open Quantum Materials Database"}, "ground_state": {"method": "r²SCAN", "program": "dft", "energy_above_hull_meV_per_atom": 62, "magnetic_order": "none"}, "notes_on_the_results": {"notes": ["The plasma frequency is 6.16 eV in the ab plane and 4.12 along c, with a root mean square of 5.56. On their own k-mesh, these sums have 0.60 states per eV and atom at the Fermi level.", "The resistivity times λ is 9.25 × 10⁻¹⁶ Ω m² in the ab plane and 15.5 along c, with a harmonic mean of 10.7."]}, "run_times": {"this_property": ["r²SCAN single point with band energies, 2 runs (8 atoms, 405 k-points): 17 s (bands at 64 k-points) and 23 s (bands at 135 k-points) on 4 vCPUs (AMD EPYC).", "r²SCAN single point with band energies, 5 runs (8 atoms, 405 k-points): from 7 s (bands at 288 k-points) to 15 s (bands at 728 k-points) on 16 vCPUs (AMD EPYC), summing to 55 s.", "BoltzTraP2, band interpolation and Boltzmann transport, 4 runs (8 atoms, 5 bands): from 10 s (135 irreducible k-points) to 13 s (728 irreducible k-points) on 4 vCPUs (AMD EPYC), summing to 45 s.", "Together these used 20 vCPU-minutes."]}}